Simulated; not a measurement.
{"formula": "AuRhF6", "space_group": "R-3", "property": "Bader charges", "method": {"name": "r²SCAN, with Bader's analysis of the density", "program": "our DFT code", "known_error": "In our tests on over 100 crystals, our DFT code's and VASP's mean charges of an element differed by 0.01 e in the median, and by about 0.3 e at most, in perchlorates, where our DFT code's match a calculation with all the electrons."}, "notes": ["A Bader charge is not an oxidation state: in a salt it's usually smaller, and in an alloy it also counts how the atoms share the space.", "Our own script averages the atoms' charges, and gives any maximum of the density on a bond between two like atoms of a non-metal or metalloid to those atoms.", "The values leave out spin–orbit coupling.", "The remaining notes are on the crystal's structure and ground state.", "The magnetic orders were compared without spin–orbit coupling, which is strong on Rh, and can change which is lowest.", "r²SCAN can choose the wrong magnetic order, or give one to a crystal that really has none."], "caution": "The crystal's structure or ground state is in some doubt; see the notes after the results.", "structure": {"cell": {"a": 5.013, "c": 14.342}, "sites": [["Au", "3a", 0, 0, 0], ["Rh", "3b", 0, 0, 0.5], ["F", "18f", 0.0126, 0.3225, 0.4212]], "relaxed_in": "r²SCAN", "starting_structure": "a calculated one, made by putting other elements into a structure from the Materials Project or the Crystallography Open Database and relaxing it with the learned potential PET-OMat"}, "values": {"mean_charges_e": {"Au": 1.51, "Rh": 1.86, "F": -0.56}, "mean_basin_volumes_Å3": {"Au": 15.9, "Rh": 11.1, "F": 12.8}}, "ground_state": {"method": "r²SCAN", "program": "our DFT code", "energy_above_hull_meV_per_atom": 51, "magnetic_order": "ferromagnetic"}, "notes_on_the_results": {"notes": ["The remaining notes are on the crystal's structure and ground state.", "Without a U, the gap in r²SCAN of a compound with moments on an open d shell can be several times too narrow."]}, "run_times": {"this_property": ["Our DFT code, r²SCAN single point with Bader charges (8 atoms, 8×8×8 k-mesh, spin-polarised): 34 s on 4 vCPUs (AMD EPYC)."]}}